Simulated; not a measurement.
{"formula": "Tl3CuNb2Se12", "space_group": "P2_1/c", "property": "relaxed structure and ground state", "method": {"name": "r²SCAN-L", "program": "VASP 6.6.1", "in_general": "The crystal is relaxed with density functional theory in VASP, a plane-wave PAW code, using r²SCAN-L, a meta-GGA functional that takes the density's Laplacian in place of the orbitals' kinetic energy, with spin. DFT starts from a learned potential's guess (PET-MAD or PET-OMat) where that lies near the starting structure, and from the starting structure too where the guess goes far. A few collinear magnetic orders are tried wherever a moment survives, and the relaxation keeps the starting symmetry unless such an order lowers it. All this is at 0 K, for perfectly ordered crystals, without zero-point energy, spin–orbit coupling, a Hubbard U or long-range dispersion forces. VASP gives the energies, forces and stresses, and our own optimiser moves the atoms and the cell, with the stress corrected for the finite cutoff. With moments it converges badly in VASP at these settings. In our tests on 16 small magnets a tenth of its runs failed, and only four crystals had a result after four or more hours on 16 CPUs. Four elements that it doesn't take here converged in it to energies that seem too low by over 0.1 eV per atom, and a compound could do the same.", "caveats": ["Spin–orbit coupling, which is left out, may narrow this gap. In our tests on 202 insulators with thallium, pooled over methods from PBE and r²SCAN to hybrids and G₀W₀, it took 0.15 eV off the gap in the median, and up to 1.0.", "In our tests this functional took one or more elements, which it isn't run on, to energies that seem too low by over 0.1 eV per atom. A compound could do the same."]}, "values": {"volume_Å3_per_atom": 27.89, "density_g_per_cm3": 5.99, "formation_energy_eV_per_atom": -0.533, "band_gap_eV": 1.14, "least_direct_gap_eV": 1.14, "magnetic_order": "none"}, "structure": {"cell": {"a": 9.727, "b": 13.602, "c": 17.205, "beta": 118.09}, "sites": [["Tl", "4e", 0.1097, 0.0929, 0.2347], ["Tl", "4e", 0.242, 0.5816, 0.9993], ["Tl", "4e", 0.3332, 0.1185, 0.8541], ["Cu", "4e", 0.1086, 0.1914, 0.4278], ["Nb", "4e", 0.2134, 0.7271, 0.2209], ["Nb", "4e", 0.4091, 0.2236, 0.5835], ["Se", "4e", 0.0034, 0.6401, 0.6314], ["Se", "4e", 0.0047, 0.1122, 0.0153], ["Se", "4e", 0.0632, 0.7058, 0.7992], ["Se", "4e", 0.0814, 0.5703, 0.1582], ["Se", "4e", 0.1313, 0.2319, 0.5727], ["Se", "4e", 0.3303, 0.7209, 0.6207], ["Se", "4e", 0.3494, 0.663, 0.3929], ["Se", "4e", 0.3647, 0.6035, 0.8244], ["Se", "4e", 0.3605, 0.1614, 0.4389], ["Se", "4e", 0.3979, 0.0877, 0.0642], ["Se", "4e", 0.3881, 0.0694, 0.6677], ["Se", "4e", 0.4915, 0.6798, 0.2464]], "relaxed_in": "r²SCAN-L", "starting_structure": "a measured one from the Crystallography Open Database", "before_relaxation": {"space_group": "P2_1/c", "cell": {"a": 9.575, "b": 13.172, "c": 16.83, "beta": 117.73}, "sites": [["Tl", "4e", 0.1076, 0.0904, 0.2336], ["Tl", "4e", 0.2391, 0.5797, 0.9969], ["Tl", "4e", 0.3253, 0.1179, 0.85], ["Cu", "4e", 0.1068, 0.1846, 0.4272], ["Nb", "4e", 0.2169, 0.7251, 0.2229], ["Nb", "4e", 0.4102, 0.222, 0.5837], ["Se", "4e", 0.0029, 0.6411, 0.6298], ["Se", "4e", 0.0041, 0.1147, 0.0177], ["Se", "4e", 0.0619, 0.7072, 0.8011], ["Se", "4e", 0.0881, 0.562, 0.1612], ["Se", "4e", 0.1307, 0.2258, 0.575], ["Se", "4e", 0.3333, 0.7203, 0.6204], ["Se", "4e", 0.3531, 0.6585, 0.3968], ["Se", "4e", 0.3597, 0.6012, 0.8231], ["Se", "4e", 0.3629, 0.1553, 0.4382], ["Se", "4e", 0.3916, 0.0844, 0.0617], ["Se", "4e", 0.3942, 0.0644, 0.6711], ["Se", "4e", 0.4973, 0.6792, 0.247]]}}, "measured": ["Measured at 175 K: a = 9.575 Å, b = 13.172 Å, c = 16.830 Å and β = 117.73° (McGuire et al., Chemistry of Materials, 2005; COD 4000525). The relaxed volume is 6.9% larger. In the measured cell, the relaxed fractional coordinates put every atom within 0.13 Å of its measured place."], "notes_on_the_results": {"notes": ["Relaxed Tl₃CuNb₂Se₁₂: space group P2_1/c, 72 atoms in the primitive cell, 27.89 Å³ per atom, 5.99 g/cm³", "Neighbours: Tl1 has 6 Se at 3.12 to 3.54 Å [1 more Se at 3.75 Å]. Tl2 has 9 Se at 3.26 to 3.83 Å [1 more Se at 4.00 Å]. Tl3 has 8 Se at 3.29 to 3.88 Å [3 more Se at 4.02 to 4.03 Å]. Cu has 4 Se (2 at 2.40, 1 at 2.46 and 1 at 2.54 Å) and 2 Nb at 2.92 and 3.01 Å [CuSe₄ tetrahedron, angles 91 to 117°]. Nb1 and Nb2 have 7 Se at 2.45 to 2.92 Å and 1 Cu at 2.92 to 3.01 Å [distorted NbSe₇ pentagonal bipyramid]. Se1 has 2 Se at 2.52 and 2.81 Å, 1 Cu at 2.54 Å, 1 Nb at 2.62 Å and 2 Tl at 3.41 and 3.54 Å. Se2 has 2 Se at 2.42 and 2.52 Å (93° apart) and 1 Tl at 3.42 Å. Se3 has 1 Nb at 2.58 Å, 3 Se (1 at 2.81, 1 at 3.05 and 1 at 3.09 Å) and 3 Tl (1 at 3.12, 1 at 3.48 and 1 at 3.70 Å). Se4 has 1 Cu at 2.40 Å, 1 Nb at 2.46 Å (Cu–Se–Nb 77°) and 3 Tl (1 at 3.19, 1 at 3.67 and 1 at 3.74 Å). Se5 has 1 Se at 2.42 Å, 1 Cu at 2.46 Å, 1 Nb at 2.62 Å and 2 Tl at 3.75 and 3.83 Å. Se6, Se10 and Se11 have 1 Se at 2.39 to 2.43 Å, 1 Nb at 2.57 to 2.61 Å (Se–Se–Nb 62 to 64°) and 2 Tl at 3.26 to 3.64 Å. Se7 has 2 Se at 2.43 and 3.05 Å, 2 Nb at 2.68 and 2.75 Å and 1 Tl at 3.88 Å. Se8 has 2 Se at 2.39 and 3.09 Å, 2 Nb at 2.60 and 2.86 Å and 2 Tl at 3.47 and 3.73 Å. Se9 has 1 Cu at 2.40 Å, 1 Nb at 2.45 Å (Cu–Se–Nb 74°) and 4 Tl at 3.29 to 3.80 Å. Se12 has 1 Se at 2.40 Å and 2 Nb at 2.61 and 2.92 Å. The shortest Tl–Cu distance is 3.59 Å and Nb–Nb 3.69 Å.", "DFT ends in this structure both from the starting structure and from a learned potential's guess.", "Formation energy: −0.533 eV per atom, from hcp Tl (space group P6_3/mmc), fcc Cu (space group Fm-3m), bcc Nb (space group Im-3m) and trigonal Se (space group P3_121).", "Magnetism: no moments survive from a start with parallel spins.", "Band gap (r²SCAN-L): 1.14 eV, direct, at Γ. The valence bands are as high at a point near k = (0, 0.33, 0), to within 0.01 eV. Spin–orbit coupling, which is left out, may narrow this gap. In our tests on 202 insulators with thallium, pooled over methods from PBE and r²SCAN to hybrids and G₀W₀, it took 0.15 eV off the gap in the median, and up to 1.0. Here k is in the reciprocal axes of the conventional cell."]}, "run_times": {"this_calculation": ["The learned potential PET-MAD, first guess at the structure, which DFT may not use (72 atoms): 20 s on 4 vCPUs (Intel Xeon).", "VASP, r²SCAN-L single point, 2 runs (72 atoms, 4 k-points, spin-polarised, light settings): 37 min to 1.8 h each on 16 vCPUs (AMD EPYC).", "The learned potential PET-OMat, finite-difference Hessian to precondition DFT's relaxation, 3 runs (72 atoms): 23 to 26 s each on 4 vCPUs, summing to 74 s.", "VASP, r²SCAN-L relaxation, 3 runs (72 atoms): from 2.7 h (2 k-points, 6 steps) to 4.4 h (4 k-points, 8 steps) on 32 vCPUs (AMD EPYC), summing to 10 h.", "VASP, r²SCAN-L single point with band energies (72 atoms, 6 k-points, bands at 133 k-points): 5.4 h on 32 vCPUs (AMD EPYC).", "Together these used 538 vCPU-hours."]}}